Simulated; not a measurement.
{"formula": "Ga7AlO12", "space_group": "P-1", "property": "point defect", "of": {"defect": "Si on Ga's site", "site": ["Ga", "2i", 0.0935, 0.0899, 0.7048]}, "method": {"name": "HSE06 supercell at one k-point, with the atoms held where r²SCAN left them after a search in PBEsol, and corrected for its size", "program": "VASP 6.6.1, with our DFT code for the band gap and the permittivities, and pydefect 0.10.1 for the correction", "known_error": "Twenty donors' levels were 0.13 eV from measured ones on average, but the eight deeper than 0.1 eV were 0.3 off and the worst 1.2."}, "notes": ["Only the nearest neighbours are listed, so longer bonds may be left out.", "The remaining notes are on the crystal's structure and ground state.", "The gap in r²SCAN is typically 20 to 30% too narrow, by our tests."], "caution": "Some of these results are doubtful; see the notes after them.", "values": {"host_band_gap_eV": 4.38, "stable_charges": [1, 0], "transition_levels": [{"charges": "+1/0", "above_valence_band_eV": 4.34, "below_conduction_band_eV": 0.04, "kind": "shallow donor"}]}, "structure": {"cell": {"a": 7.48, "b": 7.593, "c": 8.363, "alpha": 72.73, "beta": 75.3, "gamma": 67.4}, "sites": [["Ga", "2i", 0.0273, 0.291, 0.2881], ["Ga", "2i", 0.0935, 0.0899, 0.7048], ["Ga", "2i", 0.1635, 0.6586, 0.0444], ["Ga", "2i", 0.2259, 0.4576, 0.4614], ["Ga", "2i", 0.2768, 0.0415, 0.0368], ["Ga", "2i", 0.3427, 0.8434, 0.4545], ["Ga", "2i", 0.4102, 0.4113, 0.7969], ["Al", "2i", 0.4709, 0.21, 0.2102], ["O", "2i", 0.0376, 0.3103, 0.5267], ["O", "2i", 0.0516, 0.276, 0.0557], ["O", "2i", 0.1235, 0.8831, 0.618], ["O", "2i", 0.1249, 0.8677, 0.1315], ["O", "2i", 0.197, 0.4721, 0.6954], ["O", "2i", 0.2207, 0.4358, 0.2195], ["O", "2i", 0.2924, 0.0622, 0.2753], ["O", "2i", 0.3099, 0.0189, 0.8047], ["O", "2i", 0.3752, 0.6338, 0.3697], ["O", "2i", 0.3802, 0.6229, 0.878], ["O", "2i", 0.4496, 0.2231, 0.4359], ["O", "2i", 0.4619, 0.1936, 0.9779]], "relaxed_in": "r²SCAN", "starting_structure": "an ordered model of a disordered alloy, made by putting other elements into a structure from the Materials Project or the Crystallography Open Database and relaxing it with the learned potential PET-OMat"}, "ground_state": {"method": "r²SCAN", "program": "our DFT code", "energy_above_hull_meV_per_atom": 2, "magnetic_order": "none"}, "notes_on_the_results": {"notes": ["Charges from +1 to −1 were calculated, in a supercell of 120 atoms whose images lie 9.7 Å apart. There, at one mean-value k-point, away from Γ, VASP relaxed ten defect structures with PBEsol, and then, with r²SCAN, the best at each charge that the defect held. A relaxation stops, often at its first step in the second functional, once it is predicted to gain under 4 meV more in the first or 8 meV in the second, and that gain is counted. One that runs out of steps may have up to 50 meV left. The size correction (after Kumagai and Oba) uses a static permittivity of 9.6 to 12.1 by axis. Of three sites it is on the one that is lowest at a charge of +1, by 0.01 and 0.66 eV in PBEsol. Its other charges were started only there, and on another site its levels may differ. Of the seven sites that Ga has, only three were calculated.", "VASP then ran HSE06 on two of the defect's structures and on the perfect cell, with the atoms held. Those are the states that were stable in r²SCAN or might become so, and the hybrid hasn't tested any other charge. The valence-band top is the perfect cell's highest level, moved by r²SCAN's step from its k-point to the true top, and the gap of 4.4 eV is HSE06's by our DFT code.", "As the Fermi level rises through the gap, the defect's charge goes from +1 to 0. (+1/0) is shallow: no deeper state of its electron was found, and a hydrogen-like model with a calculated band mass of 0.28 free-electron masses binds it by roughly 0.035 eV. No negative state was found to be stable in the gap.", "Counting from the valence-band top, the study from r²SCAN's energies, in the same gap, has (+1/0) shallow, about 0.035 eV from the conduction-band bottom by a hydrogen-like model.", "At a charge of +1, it has 4 O at 1.65 Å, where Ga had 4 O at 1.83 to 1.87 Å.", "In HSE06 some of the charge is in a band at a charge of 0, so that state is left out.", "At a charge of −1 the extra electrons spread widely from each of the search's usual starting structures that settled in PBEsol, whose conduction band lies too low. So four distorted starting structures were relaxed again at a k-point where that band lies 1.10 eV higher. None gave a settled structure with those electrons localised in the gap. A DX centre isn't ruled out.", "These further numbers aren't settled. A state at a charge of 0 isn't counted, since some of the charge is in a band. If it is counted, then by HSE06's own states, at +1 and 0, (+1/0) lies 0.37 eV inside the conduction band. The energy of so spread an electron depends on the cell. At its one k-point, the perfect crystal's lowest empty level lies 0.62 eV above the conduction-band bottom, and the electron gains up to 0.11 eV by exchange with itself.", "A shallow level's depth isn't the hybrid's own, since the model takes its mass and permittivity from the study in r²SCAN. HSE06 often makes so wide a gap too narrow, by a few tenths of an eV or, in the widest, by over 2 eV, so levels may lie further from one edge or both than is given, and one just inside the true gap may be missed."]}, "run_times": {"this_property": ["Our DFT code, r²SCAN single point (40 atoms, 3×3×3 k-mesh): 16 s on 4 vCPUs (AMD EPYC 9R45).", "Our DFT code, HSE06 single point with band energies (40 atoms, 18 k-points, bands at 1 k-point): 4.1 min on 16 vCPUs (AMD EPYC).", "Our DFT code, r²SCAN single point with band energies (40 atoms, 48 k-points, bands at 4 k-points): 19 s on 16 vCPUs (AMD EPYC).", "Our DFT code, r²SCAN DFPT Γ-point phonons, permittivity and Born charges with their ground state (40 atoms, 3×3×3 k-mesh, further k-points of its own for the field's response): 4.3 min on 16 vCPUs (AMD EPYC).", "pydefect, finite-size charge corrections, 10 runs: 1 to 2 s each on 4 vCPUs, summing to 19 s.", "Its runs, timed or not, include those on the perfect crystal, and the semilocal search for the defect's structures."]}}